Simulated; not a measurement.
{"formula": "LuBiCd2O6", "space_group": "R-3", "property": "spin–orbit splittings at the band edges", "method": {"name": "r²SCAN with spin–orbit coupling", "program": "dft", "known_error": "In our tests on 11 semiconductors with no atom heavier than tellurium, r²SCAN's split-off energies were typically 5% under the measured ones (in Carrier and Wei, arXiv:cond-mat/0403409), while its gaps are usually too narrow, and its spin splittings have had only one test against measurement (Sakano et al., arXiv:1205.3005)."}, "notes": ["The bands, and so the gap, were made self-consistent with spin–orbit coupling, with no atom moved.", "The crystal has an inversion, which with time reversal keeps every level twofold, so no band's spins are split.", "r²SCAN puts lutetium's filled 4f level too high, so it may form the valence top here or mix into it, where a real crystal's doesn't.", "Coordinates of k are in the reciprocal axes of the conventional cell.", "The remaining notes are on the crystal's structure and ground state.", "The gap of an oxide of Zn, Cd, In or tetravalent Sn in r²SCAN is often half the real one.", "With spin–orbit coupling a gap in r²SCAN is usually too narrow, so it needn't be nearer the real one than the gap without."], "values": {"r²SCAN_gap_without_the_coupling_eV": 1.55, "r²SCAN_gap_with_the_coupling_eV": 1.45, "valence_top_at": "zone-boundary point k = (0, 0, 1.5)", "conduction_bottom_at": "Γ", "valence_spin_splitting_meV": 0, "valence_spin_splitting_coefficient_α_eV_Å": 0, "conduction_spin_splitting_meV": 0, "conduction_spin_splitting_coefficient_α_eV_Å": 0}, "structure": {"cell": {"a": 5.702, "c": 14.516}, "sites": [["Lu", "3a", 0, 0, 0], ["Bi", "3b", 0, 0, 0.5], ["Cd", "6c", 0, 0, 0.2706], ["O", "18f", 0.0196, 0.3909, 0.2527]], "relaxed_in": "r²SCAN", "starting_structure": "a calculated one, made by putting other elements into a structure from the Materials Project or the Crystallography Open Database and relaxing it with the learned potential PET-OMat"}, "ground_state": {"method": "r²SCAN", "program": "dft", "energy_above_hull_meV_per_atom": 14, "magnetic_order": "none"}, "notes_on_the_results": {"notes": ["Without the coupling, neither edge is a threefold level that lies clear of the other bands, so no split-off energy is given.", "The remaining notes are on the crystal's structure and ground state.", "The crystal lies 14 meV per atom above another structure of this formula, one built by analogy with a form of Ca₂LuBiO₆, in space group P2_1/c."]}, "run_times": {"this_property": ["r²SCAN+SOC single point with band energies (10 atoms, 4×4×4 k-mesh, with a search for the band edges over many further k-points): 10 s on 16 vCPUs (Intel Xeon)."]}}